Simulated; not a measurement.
{"material": "amorphous SiO₂/largely crystalline HfO₂ with an oxide layer of 75% Ca and 25% Na", "family": "dipole layers between amorphous silica and largely crystalline hafnia", "design": {"dopant": "Ca", "codopant": "Na", "share": 25}, "added_cations_1e14_per_cm2": {"Ca": 5.44, "Na": 1.81}, "method": "Learned potentials made this structure. NEP89 quenched the two films, and PET-MAD relaxed them, and then, with every mass set to 25 u, melted the middle of the stack at 5000 K, held it at 3200 K for 4.5 ps, cooled it to 1400 K in 9 ps and then to 100 K, and relaxed it. r²SCAN at 500 eV (PAW, Γ point, dipole correction) then relaxed it for up to 12 steps, towards 0.12 eV/Å. Atoms tagged 0 stayed where the potentials put them, and those tagged 2 moved as one body. The undoped stacks' and crystalline oxides' values were calculated beforehand in the DFT code, with the same PAW files. A threshold shift is the vacuum step of a blank, which is the same stack with a layer of HfO₂, less this stack's.", "check_against_measurements": "This method missed its check: for six elements, differences between mean shifts were 0.32 V off, where 0.25 was allowed and predicting no change gives 0.44. That supports a large change's direction, and not its size. The other quantities are unchecked. No measured shift was compared for Ca. No measured shift was compared for Na.", "limits": "There is no silicon channel, gate metal or fixed charge, and the layer was put at the interface by hand. The potentials have no explicit long-range electrostatics. PET-MAD's energies favour large dipoles more than r²SCAN's do, so it probably exaggerates differences between layers. The slab's free faces can set its gap. The melt's height is fixed by an assumed volume for each oxide, which the added thickness mostly repeats.", "note": "This is one small glass. Its step scatters from glass to glass by 0.6 to 1.2 V, depending on the layer, so only the mean of many is a prediction. A state's shares are as the DFT code divides it among the atoms, and another division would give other shares.", "zero_of_the_shifts": "The blank only adds HfO₂ to HfO₂, which should shift nothing, yet its vacuum step lies 0.26 ± 0.05 V from that of the stack with no layer, for an unknown cause. So the zero of these shifts is unsure by about that much, and those from the blank were mostly more negative than the measured ones.", "threshold_shift_of_all_cells_V": {"mean": -1.138, "standard_error": 0.086, "cells": 128, "mean_from_the_stack_with_no_layer": -0.874}, "r2SCAN": {"vacuum_step_hafnia_less_silica_eV": -0.258, "slab_gap_eV": 4.273, "highest_filled_state_shares": {"O": 0.95, "Si": 0.0, "Hf": 0.05, "Ca": 0.0, "Na": 0.0}, "lowest_empty_state_shares": {"O": 0.66, "Si": 0.13, "Hf": 0.11, "Ca": 0.08, "Na": 0.02}, "threshold_shift_V": -1.368, "largest_force_left_eV_per_angstrom": 0.109, "dopants": {"Ca": {"effective_coordination_number": 4.71, "oxygen_bond_angstrom": 2.319, "share_of_its_oxygens_on_Si": 0.6, "share_of_its_oxygens_on_Hf": 0.68}, "Na": {"effective_coordination_number": 5.38, "oxygen_bond_angstrom": 2.474, "share_of_its_oxygens_on_Si": 0.67, "share_of_its_oxygens_on_Hf": 0.42}}, "Si_O_Si_bridges": 42, "oxygens_on_one_Si": 12, "O_O_bonds": 0}, "structure_from_the_learned_potentials": {"cell_angstrom": [10.5, 10.5, 28.0], "elements": "O Si O O O O O O O O O O O Si Si Si O O Si Si O O O O Si Si O Si Si O Si O Si O O O O Si O Si Si O O O Si O O O O O Si O O O O O O O Si O Si O Si O O Si Si Si Si O O O O Hf O O O Hf O O O Hf O O Hf O O Hf Hf O O Hf O O O O Hf O O O O Hf Hf O Hf O Hf Hf O Hf O O O Hf O O Hf O O Hf O O O Hf Hf O Hf O O O O Hf Hf O O Hf O O O O O Hf O O Ca Ca Ca Ca Na O O O O O O Na Ca Ca O", "tags": "100110001110111100110010000011100110110001111101011010011110000111001100121121222111221122211111122121222221211212221121221121112212211221112221111111111111111", "positions_angstrom": [[8.414, 7.966, 12.19], [8.002, 7.991, 5.888], [7.133, 3.147, 7.259], [8.029, 6.453, 9.319], [0.205, 3.562, 10.106], [8.863, 3.274, 5.351], [6.727, 7.056, 5.501], [1.797, 2.548, 8.338], [10.244, 4.047, 12.928], [5.474, 6.578, 12.623], [1.128, 6.339, 10.408], [3.029, 1.208, 6.424], [10.26, 9.785, 11.929], [3.682, 0.096, 11.528], [9.747, 2.46, 12.821], [4.994, 5.431, 11.623], [7.755, 9.486, 5.226], [6.931, 1.698, 5.002], [4.966, 2.412, 12.888], [3.443, 9.373, 14.33], [6.109, 5.636, 7.634], [7.339, 0.576, 7.362], [8.696, 2.363, 11.603], [2.779, 5.827, 8.24], [5.842, 5.8, 6.047], [6.678, 1.872, 8.129], [9.803, 2.257, 7.807], [6.895, 0.259, 5.804], [4.434, 8.834, 9.287], [0.296, 6.142, 14.564], [0.56, 4.583, 14.289], [10.271, 7.116, 8.019], [10.006, 3.238, 6.488], [4.727, 9.979, 10.438], [6.317, 1.69, 12.321], [5.298, 10.439, 5.806], [6.015, 5.306, 10.316], [7.425, 1.449, 11.192], [10.113, 4.796, 6.934], [2.876, 5.554, 6.64], [8.895, 7.682, 8.677], [7.03, 1.905, 9.698], [4.774, 2.111, 14.44], [2.501, 8.084, 14.335], [8.887, 9.171, 11.284], [0.634, 1.645, 12.431], [8.03, 8.326, 7.472], [3.547, 5.593, 10.857], [1.516, 6.285, 6.055], [3.958, 9.623, 12.773], [0.689, 0.458, 11.288], [4.183, 9.732, 7.971], [7.741, 10.349, 11.314], [0.881, 2.665, 5.839], [4.234, 6.1, 5.916], [9.227, 8.785, 9.765], [2.168, 10.422, 11.045], [3.15, 7.96, 9.686], [2.572, 6.422, 9.781], [3.01, 3.944, 6.446], [10.464, 6.344, 6.595], [6.355, 4.455, 5.232], [4.367, 0.51, 7.009], [2.156, 4.48, 14.225], [0.146, 0.953, 9.862], [6.38, 6.291, 9.093], [2.219, 2.569, 6.758], [7.271, 3.165, 5.646], [0.34, 2.383, 9.072], [5.698, 7.78, 9.207], [9.401, 7.14, 5.589], [5.075, 1.674, 7.912], [3.868, 7.191, 19.324], [9.204, 10.112, 22.57], [9.15, 1.886, 14.192], [0.518, 7.48, 19.361], [5.704, 8.648, 21.177], [9.268, 0.896, 18.829], [2.204, 0.871, 20.99], [2.205, 3.397, 21.178], [7.455, 0.906, 22.946], [4.846, 0.51, 16.171], [2.007, 2.211, 17.121], [4.107, 5.797, 15.52], [7.453, 7.53, 21.466], [3.952, 6.156, 22.938], [5.639, 2.328, 16.937], [2.326, 6.426, 15.448], [2.205, 10.114, 22.571], [3.955, 8.964, 22.998], [9.202, 0.866, 20.987], [5.637, 6.261, 18.81], [6.128, 7.07, 17.07], [6.414, 10.131, 16.99], [10.43, 9.346, 15.775], [7.521, 1.968, 19.292], [8.491, 3.138, 15.796], [3.954, 0.906, 22.942], [2.204, 8.647, 21.179], [9.173, 7.14, 17.318], [5.705, 6.123, 20.985], [2.371, 1.072, 18.739], [3.954, 2.281, 21.471], [9.204, 3.392, 21.182], [5.704, 4.865, 22.567], [7.451, 3.716, 22.997], [3.953, 7.532, 21.468], [7.503, 8.46, 16.871], [7.453, 8.964, 22.993], [2.032, 6.248, 18.786], [0.776, 10.327, 18.488], [0.456, 3.713, 22.997], [7.08, 4.745, 18.962], [5.705, 10.115, 22.57], [9.206, 8.643, 21.179], [0.452, 6.154, 22.947], [8.894, 5.803, 18.835], [4.575, 4.644, 18.268], [9.208, 6.116, 20.986], [0.136, 8.631, 17.601], [2.198, 6.12, 20.988], [3.955, 3.715, 22.996], [1.93, 4.963, 17.102], [0.477, 3.56, 17.659], [0.454, 7.526, 21.472], [0.031, 3.595, 15.469], [5.784, 3.081, 18.744], [9.585, 1.768, 17.071], [0.455, 8.963, 22.998], [7.454, 6.157, 22.938], [3.823, 1.669, 11.917], [2.204, 4.864, 22.57], [7.453, 2.279, 21.472], [0.453, 2.224, 19.319], [4.013, 2.21, 19.396], [0.455, 2.278, 21.471], [5.704, 3.398, 21.176], [7.431, 7.312, 19.363], [9.048, 4.294, 17.389], [8.792, 9.601, 18.174], [5.707, 0.872, 20.989], [9.204, 4.863, 22.57], [0.452, 0.904, 22.942], [4.937, 9.256, 14.978], [0.71, 0.911, 15.523], [6.165, 6.135, 14.907], [9.787, 5.353, 10.778], [9.719, 8.053, 14.152], [2.219, 3.739, 11.653], [1.862, 7.517, 17.152], [7.592, 8.114, 14.928], [3.753, 0.057, 17.753], [2.853, 0.187, 15.045], [7.41, 4.339, 14.873], [4.913, 3.974, 12.401], [5.576, 10.016, 19.17], [3.735, 3.685, 16.106], [6.288, 8.67, 13.046], [0.351, 4.974, 19.091]]}, "structure_after_r2SCAN": {"cell_angstrom": [10.5, 10.5, 28.0], "elements": "O Si O O O O O O O O O O O Si Si Si O O Si Si O O O O Si Si O Si Si O Si O Si O O O O Si O Si Si O O O Si O O O O O Si O O O O O O O Si O Si O Si O O Si Si Si Si O O O O Hf O O O Hf O O O Hf O O Hf O O Hf Hf O O Hf O O O O Hf O O O O Hf Hf O Hf O Hf Hf O Hf O O O Hf O O Hf O O Hf O O O Hf Hf O Hf O O O O Hf Hf O O Hf O O O O O Hf O O Ca Ca Ca Ca Na O O O O O O Na Ca Ca O", "tags": "100110001110111100110010000011100110110001111101011010011110000111001100121121222111221122211111122121222221211212221121221121112212211221112221111111111111111", "positions_angstrom": [[8.412, 7.955, 12.119], [8.002, 7.991, 5.888], [7.133, 3.147, 7.259], [8.025, 6.46, 9.317], [0.201, 3.584, 10.085], [8.863, 3.274, 5.351], [6.727, 7.056, 5.501], [1.797, 2.548, 8.338], [10.214, 4.057, 12.868], [5.488, 6.594, 12.566], [1.111, 6.352, 10.393], [3.029, 1.208, 6.424], [10.247, 9.802, 11.906], [3.687, 0.106, 11.497], [9.741, 2.468, 12.787], [4.982, 5.438, 11.594], [7.755, 9.486, 5.226], [6.931, 1.698, 5.002], [4.952, 2.425, 12.841], [3.456, 9.36, 14.282], [6.109, 5.636, 7.634], [7.339, 0.576, 7.362], [8.706, 2.358, 11.557], [2.779, 5.827, 8.24], [5.842, 5.8, 6.047], [6.678, 1.872, 8.129], [9.803, 2.257, 7.807], [6.895, 0.259, 5.804], [4.434, 8.832, 9.281], [0.304, 6.145, 14.499], [0.553, 4.587, 14.216], [10.271, 7.116, 8.019], [10.006, 3.238, 6.488], [4.73, 9.989, 10.407], [6.316, 1.712, 12.296], [5.298, 10.439, 5.806], [5.999, 5.293, 10.289], [7.424, 1.456, 11.178], [10.113, 4.796, 6.934], [2.876, 5.554, 6.64], [8.895, 7.682, 8.677], [7.026, 1.917, 9.688], [4.756, 2.106, 14.386], [2.51, 8.076, 14.224], [8.882, 9.184, 11.25], [0.637, 1.66, 12.404], [8.03, 8.326, 7.472], [3.533, 5.606, 10.842], [1.516, 6.285, 6.055], [3.994, 9.65, 12.738], [0.694, 0.466, 11.274], [4.183, 9.732, 7.971], [7.731, 10.356, 11.288], [0.881, 2.665, 5.839], [4.234, 6.1, 5.916], [9.231, 8.817, 9.728], [2.165, 10.409, 11.043], [3.145, 7.966, 9.667], [2.558, 6.434, 9.776], [3.01, 3.944, 6.446], [10.464, 6.344, 6.595], [6.355, 4.455, 5.232], [4.367, 0.51, 7.009], [2.144, 4.474, 14.093], [0.161, 0.962, 9.848], [6.378, 6.295, 9.091], [2.219, 2.569, 6.758], [7.271, 3.165, 5.646], [0.34, 2.394, 9.07], [5.7, 7.782, 9.198], [9.401, 7.14, 5.589], [5.075, 1.674, 7.912], [3.907, 7.191, 19.209], [9.246, 10.129, 22.459], [9.133, 1.878, 14.141], [0.559, 7.511, 19.248], [5.746, 8.666, 21.066], [9.314, 0.904, 18.731], [2.246, 0.889, 20.879], [2.247, 3.414, 21.067], [7.497, 0.923, 22.835], [4.886, 0.504, 16.105], [2.048, 2.236, 17.025], [4.12, 5.788, 15.383], [7.495, 7.547, 21.355], [3.995, 6.174, 22.826], [5.739, 2.321, 16.841], [2.344, 6.42, 15.343], [2.247, 10.131, 22.46], [3.997, 8.981, 22.886], [9.244, 0.883, 20.876], [5.676, 6.262, 18.704], [6.17, 7.06, 16.957], [6.458, 10.131, 16.892], [10.461, 9.359, 15.664], [7.572, 1.979, 19.175], [8.464, 3.132, 15.746], [3.997, 0.923, 22.83], [2.247, 8.664, 21.068], [9.229, 7.151, 17.202], [5.747, 6.14, 20.874], [2.408, 1.103, 18.644], [3.996, 2.298, 21.36], [9.246, 3.409, 21.07], [5.746, 4.883, 22.456], [7.493, 3.733, 22.885], [3.995, 7.55, 21.357], [7.549, 8.453, 16.796], [7.495, 8.981, 22.882], [2.069, 6.28, 18.675], [0.826, 10.355, 18.352], [0.498, 3.73, 22.885], [7.129, 4.76, 18.898], [5.747, 10.132, 22.459], [9.248, 8.66, 21.067], [0.494, 6.171, 22.835], [8.938, 5.824, 18.731], [4.652, 4.647, 18.112], [9.25, 6.133, 20.874], [0.186, 8.649, 17.49], [2.241, 6.138, 20.876], [3.997, 3.733, 22.885], [1.971, 4.978, 17.0], [0.503, 3.58, 17.558], [0.496, 7.544, 21.36], [0.029, 3.598, 15.386], [5.842, 3.09, 18.654], [9.624, 1.79, 16.981], [0.497, 8.98, 22.887], [7.496, 6.174, 22.827], [3.826, 1.686, 11.855], [2.246, 4.882, 22.458], [7.495, 2.296, 21.361], [0.494, 2.247, 19.214], [4.052, 2.249, 19.284], [0.497, 2.295, 21.359], [5.746, 3.415, 21.065], [7.47, 7.342, 19.232], [9.068, 4.321, 17.29], [8.844, 9.614, 18.07], [5.749, 0.889, 20.878], [9.246, 4.881, 22.459], [0.494, 0.921, 22.831], [4.949, 9.225, 14.927], [0.74, 0.923, 15.452], [6.192, 6.138, 14.832], [9.77, 5.361, 10.797], [9.742, 8.056, 14.074], [2.21, 3.772, 11.644], [1.913, 7.534, 17.04], [7.626, 8.138, 14.846], [3.803, 0.075, 17.689], [2.871, 0.166, 15.003], [7.422, 4.321, 14.765], [4.892, 3.985, 12.365], [5.639, 10.026, 19.075], [3.776, 3.69, 16.041], [6.296, 8.682, 13.016], [0.39, 5.001, 18.984]]}, "run_times": ["melt and quench of 2 cells with the learned potential PET-MAD, 64 runs (159 atoms): 2,047 to 5,089 s each on 4 vCPUs (AMD EPYC, Intel Xeon).", "r²SCAN relaxation, 128 runs (159 atoms): 94 to 1,174 s each on 16 vCPUs (AMD EPYC, Intel Xeon).", "HSE06 single point, 4 runs (159 atoms): 416 to 817 s each on 16 vCPUs (AMD EPYC, Intel Xeon)."]}